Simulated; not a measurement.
{"formula": "Pd6Cu5Si", "space_group": "Cmmm", "property": "orbital make-up of the electronic states", "method": {"name": "r²SCAN, with Löwdin's projections of the states", "program": "our DFT code", "known_error": "In our tests on 61 crystals, our DFT code and VASP agreed within 0.05 eV on a centre and 1 point on a share nine times in ten, but another choice of orbitals often changes a share by 10 to 60% of itself, and typically moves a centre by 0.1 eV, or by 0.3 for an early metal's d and 0.7 for a metal's p."}, "notes": ["Our DFT code projects the states on free atoms' orbitals, made orthogonal by Löwdin's method, and our own script averages over energy, so counts and shares are approximate.", "A shell's centre is the mean energy of the middle 80% of its filled states, over all its element's atoms, and its marks are the means around their 10% and 90% points. Its count includes its share of the bonds, so a formally empty shell has one too.", "Energies are from the Fermi level, and states are counted down to −12 eV, or −17 for Si 3p. A shell may have gaps between its marks, so its centre is a mean and needn't be a level. Weight in a distant band can pull a mark far out, and the centre too.", "Densities of states are of both spins, and are converged to about 5%, except beside narrow peaks and in dips. Those at the Fermi level are averaged over about 0.1 eV, so beside a steep edge they take in its tail.", "The rest of the states lies in shells that aren't named, such as most elements' outer s, or in no orbital, as between the atoms. Most metals' empty p shells aren't projected on, so their neighbours' counts and shares take in part of that weight."], "values": {"filled_shells": {"Pd 4d": {"electrons_per_atom": 9.4, "centre_eV": -3.29, "lower_mark_eV": -5.3, "upper_mark_eV": -1.2}, "Cu 3d": {"electrons_per_atom": 9.8, "centre_eV": -2.31, "lower_mark_eV": -4.2, "upper_mark_eV": -1.2}, "Si 3p": {"electrons_per_atom": 2.7, "centre_eV": -4.89, "lower_mark_eV": -6.7, "upper_mark_eV": -1.2}}, "states_at_the_fermi_level_per_eV_per_atom": 0.19, "mean_states_per_eV_per_atom_in_ranges_from_the_fermi_level": {"−1.5 to 0 eV": 1.16, "−0.3 to 0 eV": 0.21, "0 to 0.3 eV": 0.27, "0 to 1.5 eV": 0.31}, "shares_at_the_fermi_level_percent": {"Pd 4d": 35, "Cu 3d": 20, "Si 3p": 14, "the rest": 31}, "states_at_the_fermi_level_per_eV_per_atom_of_its_element": {"Pd 4d": 0.13, "Cu 3d": 0.089, "Si 3p": 0.3}}, "structure": {"cell": {"a": 4.217, "b": 12.632, "c": 5.934}, "sites": [["Pd", "4k", 0, 0, 0.262], ["Pd", "8n", 0, 0.3406, 0.2552], ["Cu", "2b", 0.5, 0, 0], ["Cu", "4i", 0, 0.1701, 0], ["Cu", "4j", 0, 0.1744, 0.5], ["Si", "2c", 0.5, 0, 0.5]], "relaxed_in": "r²SCAN", "starting_structure": "a calculated one from the Alexandria database"}, "ground_state": {"method": "r²SCAN", "program": "our DFT code", "energy_above_hull_meV_per_atom": 0, "magnetic_order": "none"}, "notes_on_the_results": {"notes": ["Within 1.5 eV of the Fermi level the density of states, per eV and atom and averaged over about 0.1 eV, is highest (3.01) at the lower end of that range. Within 1.5 eV of the Fermi level it is lowest (0.19) at the Fermi level."]}, "run_times": {"this_property": ["Our DFT code, r²SCAN single point with density of states (12 atoms, 486 k-points, 3,179-point k-mesh for the density of states): 63 s on 16 vCPUs (AMD EPYC)."]}}